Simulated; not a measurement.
{"formula": "RhVO4", "space_group": "Cmcm", "property": "band gap under pressure", "method": {"name": "r²SCAN, from cells of slightly less and more volume with the shape and atoms relaxed, at 0 K", "program": "dft", "known_error": "In our tests of r²SCAN on nine mostly stiff crystals without moments, the gap's dE/d ln V was on average 1.0 eV from the measured one and its dE/dP 7 meV per GPa, though a soft crystal's error per GPa can be many times that."}, "caution": "Some of these results are doubtful; see the notes after them.", "values": {"gap_slope_with_pressure_meV_per_GPa": 2.0, "gap_slope_with_log_volume_eV": -0.2, "least_direct_gap_slope_with_log_volume_eV": null, "hydrostatic_bulk_modulus_GPa": 100}, "structure": {"cell": {"a": 5.555, "b": 8.363, "c": 6.203}, "sites": [["Rh", "4a", 0, 0, 0], ["V", "4c", 0, 0.3536, 0.25], ["O", "8f", 0, 0.2356, 0.0357], ["O", "8g", 0.2344, 0.9778, 0.25]], "relaxed_in": "r²SCAN", "starting_structure": "a calculated one from the Open Quantum Materials Database"}, "ground_state": {"method": "r²SCAN", "program": "dft", "energy_above_hull_meV_per_atom": 0, "band_gap_eV": 0.77, "magnetic_order": "none"}, "notes_on_the_results": {"notes": ["With 2% less and more volume (steps of 0.02 in ln V), and the shape and atoms relaxed, the pressure changes by +2.03 and −1.98 GPa, which is a bulk modulus of 100 GPa. Each 1% of volume changes a by 0.07%, b by 0.59% and c by 0.33%.", "The r²SCAN gap changes by +6 meV when squeezed and by −2 meV when stretched, so dE/d ln V is −0.20 eV and dE/dP is 2.0 meV per GPa. The two sides differ, so that slope is rough.", "The least direct gap changes by +3 meV when squeezed and by −12 meV when stretched. Those make no single slope. The squeezed side alone gives a dE/d ln V of −0.16 eV and the stretched side −0.62, and neither counts as a result.", "A slope of under 1 eV in the volume is within the method's error, so even its sign is unsure.", "The remaining notes are on the crystal's structure and ground state.", "In our tests on compounds of Rh, Ir, Pd, Pt or Au with oxygen or a halogen, so narrow a gap in r²SCAN was typically 45 to 65% narrower than HSE06's, which may itself be too wide."]}, "run_times": {"this_property": ["r²SCAN relaxation in a fixed cell, 8 runs (12 atoms, 288 k-points): from 6 s (1 step) to 13 s (5 steps) on 16 vCPUs, summing to 79 s.", "r²SCAN single point with band energies, 3 runs (12 atoms, bands at 54 k-points): from 11 s (144 k-points) to 13 s (180 k-points) on 4 vCPUs (AMD EPYC), summing to 36 s.", "Together these used 23 vCPU-minutes."]}}